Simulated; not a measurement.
{"formula": "Hf2Ni2Bi", "space_group": "P4/mbm", "property": "optical response and colour of a metal", "method": {"name": "r²SCAN", "program": "dft", "known_error": "In our tests on 21 metals, its reflectance near 633 nm missed the measured one by 4 percentage points in the median, but by 19 to 28 in copper, TiN and AuAl₂, and in an earlier test by 38 in VN."}, "notes": ["The spectrum is that of independent particles, without local fields or spin–orbit coupling. The free electrons' damping isn't calculated, but taken as 0.1 eV. The transitions between bands are smeared by 0.1 eV, and their lifetimes, which would smooth peaks and dips, are left out.", "A reflectance is a flat surface's at normal incidence, and the colour is that of its mirror reflection in daylight. They and ε are means over polarisations. The film is free-standing and has that mean ε, and the sunlight is AM1.5G. The sphere is far smaller than the wavelength, and a value for a range is a mean over photon energy. The dip is the lowest clear local minimum from 390 to 750 nm, and its place is only rough.", "The lowest plasmon is taken as the first energy at which ε₁ rises through zero with an ε₂ under 2, or under 5 if that zero is sharp. The strongest peak of energy loss can lie far higher. Over 8 eV ε₁ often grazes zero, so the plasmon can be many eV wide, and another zero could have counted. Its energy hasn't been tested against measurement."], "values": {"unscreened_plasma_energy_of_free_electrons_eV": 3.42, "least_unscreened_plasma_energy_over_polarisations_eV": 2.68, "polarisation_of_plasmon_and_onset": "along c", "lowest_plasmon_eV": 16.15, "interband_onset_eV": null, "reflectance_percent": {"450 nm": 53, "550 nm": 52, "633 nm": 56, "650 nm": 58}, "permittivity_at_633_nm": {"ε1": 1.4, "ε2": 24}, "dip_in_reflectance": {"wavelength_nm": 490, "reflectance_percent": 50}, "interband_ε2": {"0.5 eV": 27, "0.75 eV": 42, "1 eV": 45, "1.25 eV": 42, "1.5 eV": 26, "2 eV": 23, "3 eV": 21, "5 eV": 10}, "colour_CIELAB": {"L*": 77, "a*": 3, "b*": 0, "C*": 3}, "sunlight_absorbed_by_an_opaque_piece_percent": 42, "daylight_through_a_10_nm_film_percent": 21, "width_of_hyperbolic_range_eV": 0.0, "absorption_of_a_small_sphere_in_water_um2_per_um3": {"400 to 700 nm": 12, "700 to 1350 nm": 4.0}, "mean_interband_ε2_from_800_to_2500_nm": 39}, "structure": {"cell": {"a": 6.906, "c": 3.662}, "sites": [["Hf", "4g", 0.1617, 0.6617, 0], ["Ni", "4h", 0.3765, 0.8765, 0.5], ["Bi", "2b", 0, 0, 0.5]], "relaxed_in": "r²SCAN", "starting_structure": "a calculated one from the Alexandria database"}, "ground_state": {"method": "r²SCAN", "program": "dft", "energy_above_hull_meV_per_atom": 67, "magnetic_order": "none"}, "notes_on_the_results": {"notes": ["The free electrons' plasma energy is 3.42 eV (2.7 across c and 4.6 along c). The plasmon is given for light polarised along c, where the crystal conducts best. That polarisation's ε₁ first rises through zero at 0.56 eV, but with an ε₂ of 56 that is too damped to count as a plasmon. The lowest zero that is sharp, or has little loss, is the plasmon at 16.15 eV.", "Up to 8 eV, the mean ε₂ of the transitions between bands has a local peak of 47 at 1.1 eV. For light polarised along c, the ε₂ of the transitions between bands is already over 1 at 0.3 eV, the lowest energy that is looked at, so no onset is given. A clear window, in which it stays under 1 just above the plasmon, is looked for only where the plasmon lies under 5 eV.", "At 633 nm, by axis, ε is 3.8 + 29i across c and −3.4 + 13i along c. Depending on the polarisation, it reflects 58% across c and 53% along c, a contrast of 5 points.", "The absorption of a small sphere of it in water has no strong, clear peak between 0.5 and 5 eV, but rises to 49 μm² per μm³ by 5 eV. The sphere's plasmon needs ε₁ near −3.5 and a small ε₂.", "From 0.69 eV to 2.07 eV, ε₁ is negative for one polarisation and positive for another, and that is the widest of several such stretches. But to count as hyperbolic it has to be larger in size than ε₂ in both, and no such range is 0.05 eV wide. Within that stretch it comes nearest at 1.63 eV, where ε is 11 + 26i across c and −7.3 + 18i along c."]}, "run_times": {"this_property": ["r²SCAN single point with independent-particle optics (10 atoms, 350 k-points, 175-point k-mesh for the optics, 198 bands, k·p interpolation between the k-points): 3.8 min on 4 vCPUs (Intel Xeon)."]}}